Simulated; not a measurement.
{"formula": "AgB3O5", "space_group": "Pna2_1", "property": "a calculation that gave no result", "of": {"calculation": "a switching path"}, "method": {"name": "a switching path, for the crystal as relaxed in r²SCAN", "program": "The DFT code for the ground state"}, "notes": ["The remaining notes are on the crystal's structure and ground state.", "r²SCAN puts Cu's and Ag's filled d levels too high, so such a compound's gap is typically 0.8 to 1.5 eV too narrow, and can close."], "structure": {"cell": {"a": 10.349, "b": 8.317, "c": 3.874}, "sites": [["Ag", "4a", 0.0776, 0.0877, 0], ["B", "4a", 0.028, 0.3981, 0.4226], ["B", "4a", 0.1636, 0.7447, 0.1554], ["B", "4a", 0.1861, 0.4584, 0.9647], ["O", "4a", 0.035, 0.7448, 0.0617], ["O", "4a", 0.0727, 0.5072, 0.7214], ["O", "4a", 0.1324, 0.3518, 0.2137], ["O", "4a", 0.2058, 0.8882, 0.2849], ["O", "4a", 0.2352, 0.6095, 0.1166]], "relaxed_in": "r²SCAN", "starting_structure": "a calculated one from the Materials Project"}, "ground_state": {"method": "r²SCAN", "program": "dft", "energy_above_hull_meV_per_atom": 7, "magnetic_order": "none"}, "notes_on_the_results": {"notes": ["The polarisation would be the change from a reference, a non-polar structure halfway to the reversed crystal, and each near one that DFT was given couldn't be relaxed, or changed too far as it relaxed. The search went on to far references, which take a large shear, or a shift of over 1.2 Å for some atom or 0.56 Å as a root mean square. Their paths' values are printed only for comparison, since a real crystal may well not switch by so long a route. A far one, in space group Pnna, lies 202 meV per atom above the crystal. Its unrelaxed path's barrier is 985 meV per atom, and it carries 5.9 μC/cm². A far one, in space group Pnna, lies 476 meV per atom above the crystal. It gives no polarisation, since it has no gap, or one under 0.15 eV, in r²SCAN (whose gaps are usually too narrow). Of six far references that were found, DFT was given only the two that a learned potential, PET-OMat, chose after relaxing each itself. No value here is the potential's.", "The remaining notes are on the crystal's structure and ground state.", "The crystal lies 7 meV per atom above another structure of this formula, one built by analogy with a form of LiB₃O₅, in space group Pna2_1 too but 11% larger in volume."]}, "run_times": {"this_calculation": ["r²SCAN relaxation, 9 runs (36 atoms): from 9 s (16 k-points, 2 steps) to 70 s (36 k-points, 29 steps) on 16 vCPUs (AMD EPYC), summing to 3.8 min.", "r²SCAN single point, 3 runs (36 atoms): from 11 s (108 k-points) to 21 s (240 k-points) on 16 vCPUs (AMD EPYC), summing to 44 s.", "The learned potential PET-OMat, screening of polarisation-switching paths (36 atoms, 6 paths): 70 s on 4 vCPUs (Intel Xeon).", "r²SCAN single point with band energies (36 atoms, 36 k-points, bands at 66 k-points): 20 s on 16 vCPUs (AMD EPYC).", "r²SCAN single point with band energies (36 atoms, 36 k-points, bands at 4 k-points): 19 s on 4 vCPUs (AMD EPYC).", "r²SCAN single point with Berry-phase polarisation, 12 runs (36 atoms, 112 k-points): 56 s to 2.0 min each on 16 vCPUs (AMD EPYC), summing to 17 min.", "Together these used 6.0 vCPU-hours."]}}